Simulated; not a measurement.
{"formula": "Sr2MgRh3Zn4", "space_group": "P-4m2", "property": "optical response and colour of a metal", "method": {"name": "r²SCAN", "program": "dft", "known_error": "In our tests on 21 metals, its reflectance near 633 nm missed the measured one by 4 percentage points in the median, but by 19 to 28 in copper, TiN and AuAl₂, and in an earlier test by 38 in VN."}, "notes": ["The spectrum is that of independent particles, without local fields or spin–orbit coupling. The free electrons' damping isn't calculated, but taken as 0.1 eV. The transitions between bands are smeared by 0.1 eV, and their lifetimes, which would smooth peaks and dips, are left out.", "A reflectance is a flat surface's at normal incidence, and the colour is that of its mirror reflection in daylight. They and ε are means over polarisations. The film is free-standing and has that mean ε, and the sunlight is AM1.5G. The sphere is far smaller than the wavelength, and a value for a range is a mean over photon energy. The dip is the lowest clear local minimum from 390 to 750 nm, and its place is only rough.", "The lowest plasmon is taken as the first energy at which ε₁ rises through zero with an ε₂ under 2, or under 5 if that zero is sharp. The strongest peak of energy loss can lie far higher. Over 8 eV ε₁ often grazes zero, so the plasmon can be many eV wide, and another zero could have counted. Its energy hasn't been tested against measurement."], "values": {"unscreened_plasma_energy_of_free_electrons_eV": 3.21, "least_unscreened_plasma_energy_over_polarisations_eV": 2.88, "polarisation_of_plasmon_and_onset": "across c", "lowest_plasmon_eV": 12.59, "interband_onset_eV": null, "reflectance_percent": {"450 nm": 52, "550 nm": 58, "633 nm": 58, "650 nm": 59}, "permittivity_at_633_nm": {"ε1": -5.6, "ε2": 16}, "dip_in_reflectance": {"wavelength_nm": 440, "reflectance_percent": 52}, "interband_ε2": {"0.5 eV": 96, "0.75 eV": 62, "1 eV": 33, "1.25 eV": 23, "1.5 eV": 22, "2 eV": 16, "3 eV": 11, "5 eV": 3.0}, "plasmonic_quality_−ε1/ε2_at_633_nm": 0.34, "colour_CIELAB": {"L*": 80, "a*": 0, "b*": 4, "C*": 4}, "sunlight_absorbed_by_an_opaque_piece_percent": 37, "daylight_through_a_10_nm_film_percent": 29, "width_of_hyperbolic_range_eV": 0.0, "absorption_of_a_small_sphere_in_water_um2_per_um3": {"400 to 700 nm": 20, "700 to 1350 nm": 5.7}, "mean_interband_ε2_from_800_to_2500_nm": 43}, "structure": {"cell": {"a": 4.204, "c": 11.048}, "sites": [["Sr", "2g", 0, 0.5, 0.268], ["Mg", "1a", 0, 0, 0], ["Rh", "1b", 0.5, 0.5, 0], ["Rh", "2g", 0, 0.5, 0.628], ["Zn", "1c", 0.5, 0.5, 0.5], ["Zn", "1d", 0, 0, 0.5], ["Zn", "2g", 0, 0.5, 0.8556]], "relaxed_in": "r²SCAN", "starting_structure": "a calculated one from the Alexandria database"}, "ground_state": {"method": "r²SCAN", "program": "dft", "energy_above_hull_meV_per_atom": 81, "magnetic_order": "none"}, "notes_on_the_results": {"notes": ["The free electrons' plasma energy is 3.21 eV (3.4 across c and 2.9 along c). The plasmon is given for light polarised across c, where the crystal conducts best. That polarisation's ε₁ first rises through zero at 6.02 eV, but with an ε₂ of 2.1 that is too damped to count as a plasmon. With such a loss a zero counts only if its width is under a fifth of its energy, and this one's width is 1.57 eV. The lowest zero that is sharp, or has little loss, is the plasmon at 12.59 eV.", "For light polarised across c, the ε₂ of the transitions between bands is already over 1 at 0.3 eV, the lowest energy that is looked at, so no onset is given. A clear window, in which it stays under 1 just above the plasmon, is looked for only where the plasmon lies under 5 eV.", "At 633 nm, depending on the polarisation, it reflects 58% across c and 60% along c, a contrast of 2 points.", "Between 0.5 and 5 eV, a small sphere of it in water absorbs with its most prominent peak at 4.50 eV, where its cross-section for each volume is 141 μm² per μm³ and ε is −3.1 + 2.2i for the polarisation that absorbs most. The sphere's plasmon needs ε₁ near −3.5 and a small ε₂.", "From 5.80 eV to 6.01 eV, ε₁ is negative for one polarisation and positive for another, and that is the widest of several such stretches. But to count as hyperbolic it has to be larger in size than ε₂ in both, and no such range is 0.05 eV wide. Within that stretch it comes nearest at 5.91 eV, where ε is −0.27 + 2.2i across c and 0.25 + 2.2i along c."]}, "run_times": {"this_property": ["r²SCAN single point with independent-particle optics (10 atoms, 300 k-points, 75-point k-mesh for the optics, 149 bands, k·p interpolation between the k-points): 3.0 min on 4 vCPUs (Intel Xeon)."]}}